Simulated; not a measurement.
{"formula": "RbTbP4O12", "space_group": "P2_1/c", "property": "effective masses", "method": {"name": "r²SCAN without spin–orbit coupling or phonons, as the bare bands' conductivity masses, averaged over each edge's carriers at 300 K", "program": "Our DFT code and BoltzTraP2 26.3.1"}, "notes": ["A carrier's mass is the harmonic mean over directions.", "The distance to the next band is the least at one k-point, among the states within 0.1 eV of the edge.", "A density-of-states mass gives the effective density of states at 300 K, and can lie under the conductivity mass where a band isn't parabolic.", "Real 4f levels, which are left out, can lie within the gap, and then take the place of a band edge.", "Values are capped at 50 mₑ. A heavier mass is only rough, and the interpolation's noise can make it far too light.", "Coordinates of k are in the reciprocal axes of the conventional cell.", "The remaining notes are on the crystal's structure and ground state.", "Tb is calculated as trivalent, with its 4f electrons held in the core, so their moment and levels are left out. Its PAW file is pslibrary's, regenerated with an added f projector that was set by agreement with VASP.", "Tb's filled 4f level can really lie above the anions' bands, and narrow the gap greatly.", "The gap in r²SCAN is usually too narrow, unless a real 4f level lies inside it."], "caution": "Some of these results are doubtful; see the notes after them.", "values": {"electron_mass_mₑ": 0.54, "electron_masses_by_direction_mₑ": {"at 13° from the normal to the ab plane": 0.52, "along b": 0.54, "at 13° from a": 0.57}, "electron_density_of_states_mass_mₑ": 0.54, "effective_density_of_conduction_states_at_300_K_per_cm3": 9.8e+18, "conduction_bottom_at": "Γ", "distance_to_the_next_conduction_band_eV": 0.68, "hole_mass_mₑ": 35, "hole_masses_by_direction_mₑ": {"at 7° from a": 21, "along b": 34, "at 7° from the normal to the ab plane": "over 50"}, "hole_density_of_states_mass_mₑ": 18, "effective_density_of_valence_states_at_300_K_per_cm3": 2e+21, "valence_top_at": "near k = (0.15, 0.26, −0.39)", "distance_to_the_next_valence_band_eV": 0.0}, "structure": {"cell": {"a": 10.315, "b": 8.901, "c": 12.785, "beta": 124.52}, "sites": [["Rb", "4e", 0.2366, 0.0651, 0.0431], ["Tb", "4e", 0.3158, 0.7276, 0.8171], ["P", "4e", 0.0248, 0.0247, 0.2782], ["P", "4e", 0.1981, 0.609, 0.0235], ["P", "4e", 0.3245, 0.1716, 0.3651], ["P", "4e", 0.3881, 0.0934, 0.7414], ["O", "4e", 0.0376, 0.5478, 0.8992], ["O", "4e", 0.0711, 0.586, 0.7172], ["O", "4e", 0.1339, 0.5934, 0.3033], ["O", "4e", 0.1546, 0.1562, 0.3421], ["O", "4e", 0.162, 0.711, 0.0961], ["O", "4e", 0.2663, 0.0486, 0.5962], ["O", "4e", 0.2778, 0.2089, 0.7543], ["O", "4e", 0.2989, 0.666, 0.9833], ["O", "4e", 0.3694, 0.0295, 0.3322], ["O", "4e", 0.4249, 0.5393, 0.3246], ["O", "4e", 0.4286, 0.243, 0.4916], ["O", "4e", 0.4792, 0.679, 0.7443]], "relaxed_in": "r²SCAN", "starting_structure": "a measured one from the Crystallography Open Database"}, "ground_state": {"method": "r²SCAN", "program": "our DFT code", "energy_above_hull_meV_per_atom": 0, "magnetic_order_without_4f_moments": "none"}, "notes_on_the_results": {"notes": ["Holes, whose edge lies at a point near k = (0.15, 0.26, −0.39): 20.7 mₑ at 7° from a, 34.0 along b and 120 at 7° from the normal to the ab plane, with a harmonic mean of 34.8. Their density-of-states mass, with all bands and valleys, is 18.3 mₑ. At the edge's own wavevector, the next band lies 0.03 eV lower. Among the states within 0.1 eV of the edge, that vertical distance falls to zero.", "A check of the slopes at some points suggests that the interpolation makes the holes about 11% too heavy."], "on_the_method": {"known_error": "We have no test on bands as narrow as its holes', whose masses depend strongly on the functional, and whose real carriers often hop as small polarons."}}, "run_times": {"this_property": ["Our DFT code, r²SCAN single point with band energies, 6 runs (72 atoms, 18 k-points): from 18 s (bands at 1 k-point) to 4.3 min (bands at 320 k-points) on 16 vCPUs, summing to 11 min.", "BoltzTraP2, band interpolation and Boltzmann transport (72 atoms, 19 bands, 224 irreducible k-points): 4 s on 4 vCPUs (AMD EPYC).", "Together these used 3.0 vCPU-hours."]}}